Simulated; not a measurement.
{"formula": "Na5CoO2S", "space_group": "P4/mmm", "property": "refractive index and optical absorption", "method": {"name": "r²SCAN by independent particles, moved to HSE06's gap, without excitons, local fields, phonons or spin–orbit coupling", "program": "dft", "known_error": "We have no test on magnets, and in our tests on 54 other crystals with direct gaps over 1.2 eV, it missed the refractive index measured below the gap by 3% on average."}, "notes": ["The onsets share the error of HSE06's gap. In our tests on 44 magnetic insulators of 3d metals, HSE06 missed the measured gap, mostly an edge of absorption, by 0.7 eV on average, and was usually too wide.", "The remaining notes are on the crystal's structure and ground state.", "r²SCAN can choose the wrong magnetic order, or give one to a crystal that really has none.", "r²SCAN puts the magnetic metals Cr, Fe and Co too low in energy beside many of their compounds, so this crystal's energy above the hull may be too high."], "caution": "Some of these results are doubtful; see the notes after them.", "values": {"refractive_index_at_long_wavelengths": 1.81, "electronic_permittivity": 3.28, "refractive_index_at_589_nm": 1.9, "refractive_index_at_589_nm_by_polarisation": {"across c": 1.96, "along c": 1.79}, "birefringence_at_long_wavelengths": 0.093, "birefringence_at_589_nm": 0.164, "abbe_number": 8.4, "onset_of_direct_absorption_at_1_per_μm_eV": 2.78, "onset_above_band_gap_eV": 0.01, "onset_of_direct_absorption_at_10_per_μm_eV": 3.27, "direct_absorption_at_589_nm_per_μm": 0, "efficiency_of_an_ideal_solar_cell_0.5_μm_thick_by_direct_absorption_percent": 7.2}, "structure": {"cell": {"a": 4.558, "c": 7.973}, "sites": [["Na", "1a", 0, 0, 0], ["Na", "4i", 0, 0.5, 0.2479], ["Co", "1b", 0, 0, 0.5], ["O", "2g", 0, 0, 0.2815], ["S", "1c", 0.5, 0.5, 0]], "relaxed_in": "r²SCAN", "starting_structure": "a measured one from the Crystallography Open Database"}, "ground_state": {"method": "r²SCAN", "program": "dft", "energy_above_hull_meV_per_atom": 6, "magnetic_order": "antiferromagnetic"}, "notes_on_the_results": {"notes": ["Every transition is moved up by 1.54 eV, which makes the least direct gap 2.77 eV, as in HSE06. That is also its band gap.", "The transition across r²SCAN's least direct gap is weak: its Kane energy 2|p|²/m is 0.11 eV, as a mean over polarisations (0.17 across c and 0.00 along c). The first transition at that point whose mean Kane energy is 1 eV or more lies 1.93 eV higher.", "Some polarisation reaches 1 per μm at 2.78 eV, and at 4.48 eV all of them do, a spread of 1.70 eV. By axis, it is first reached at 2.78 eV across c and 4.48 eV along c. In between, the strongest absorption falls back to 1.1 per μm, at 3.95 eV.", "Up to 10 eV, the mean ε₂, smoothed, has 5 peaks, of which the lowest in energy and the most prominent are 1.1 at 3.2 eV, 3.7 at 4.8 eV, 3.1 at 5.8 eV and 4.9 at 7.1 eV.", "Sunlight (AM1.5G) offers 3.3 mA/cm² above the band gap of 2.77 eV, of which a film 500 nm thick on a mirror, with no reflection at its front, absorbs 3.2. With only the radiative loss of a perfect absorber with that gap, a film's efficiency would be 7.2%. That is as uncertain as the absorption near the edge.", "The shift exceeds the gap that it corrects, so the strength of the absorption near the edge is uncertain. Where that absorption is strong, the index is uncertain too, even at long wavelengths. In a magnet one shift for all transitions is crude, and those within an ion's own shell, which colour many such crystals, are missing.", "The remaining notes are on the crystal's structure and ground state.", "Without a U, the gap in r²SCAN of a compound with moments on an open d shell can be several times too narrow."]}, "run_times": {"this_property": ["HSE06 single point with band energies (18 atoms, 32 k-points, bands at 2 k-points, spin-polarised): 40 s on 16 vCPUs (AMD EPYC).", "r²SCAN single point with independent-particle optics, 2 runs (18 atoms, 128 k-points, spin-polarised): 15 s (1 k-point for the optics, 35 empty bands) and 3.1 min (76 empty bands) on 16 vCPUs (AMD EPYC).", "Together these used 65 vCPU-minutes."]}}